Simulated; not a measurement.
{"material": "amorphous SiO₂/largely crystalline HfO₂ with an oxide layer of 75% V and 25% W", "family": "dipole layers between amorphous silica and largely crystalline hafnia", "design": {"dopant": "W", "codopant": "V", "share": 75}, "added_cations_1e14_per_cm2": {"V": 5.44, "W": 1.81}, "method": "Learned potentials made this structure. NEP89 quenched the two films, and PET-MAD relaxed them, and then, with every mass set to 25 u, melted the middle of the stack at 5000 K, held it at 3200 K for 4.5 ps, cooled it to 1400 K in 9 ps and then to 100 K, and relaxed it. r²SCAN at 500 eV (PAW, Γ point, dipole correction) then relaxed it for up to 12 steps, towards 0.12 eV/Å. Atoms tagged 0 stayed where the potentials put them, and those tagged 2 moved as one body. The undoped stacks' and crystalline oxides' values were calculated beforehand in the DFT code, with the same PAW files. A threshold shift is the vacuum step of a blank, which is the same stack with a layer of HfO₂, less this stack's.", "check_against_measurements": "This method missed its check: for six elements, differences between mean shifts were 0.32 V off, where 0.25 was allowed and predicting no change gives 0.44. That supports a large change's direction, and not its size. The other quantities are unchecked. No measured shift was compared for V. No measured shift was compared for W.", "limits": "There is no silicon channel, gate metal or fixed charge, and the layer was put at the interface by hand. The potentials have no explicit long-range electrostatics. PET-MAD's energies favour large dipoles more than r²SCAN's do, so it probably exaggerates differences between layers. The slab's free faces can set its gap. The melt's height is fixed by an assumed volume for each oxide, which the added thickness mostly repeats.", "note": "This is one small glass. Its step scatters from glass to glass by 0.6 to 1.2 V, depending on the layer, so only the mean of many is a prediction. A state's shares are as the DFT code divides it among the atoms, and another division would give other shares.", "zero_of_the_shifts": "The blank only adds HfO₂ to HfO₂, which should shift nothing, yet its vacuum step lies 0.26 ± 0.05 V from that of the stack with no layer, for an unknown cause. So the zero of these shifts is unsure by about that much, and those from the blank were mostly more negative than the measured ones. This layer's mean shift is negative from the blank and positive from the stack with no layer, so the calculation doesn't show which way it moves a threshold.", "threshold_shift_of_all_cells_V": {"mean": -0.19, "standard_error": 0.072, "cells": 119, "mean_from_the_stack_with_no_layer": 0.081}, "r2SCAN": {"vacuum_step_hafnia_less_silica_eV": -1.074, "slab_gap_eV": 2.318, "highest_filled_state_shares": {"O": 0.95, "Si": 0.0, "Hf": 0.04, "W": 0.0, "V": 0.0}, "lowest_empty_state_shares": {"O": 0.25, "Si": 0.01, "Hf": 0.01, "W": 0.01, "V": 0.72}, "threshold_shift_V": 0.058, "largest_force_left_eV_per_angstrom": 0.085, "dopants": {"V": {"effective_coordination_number": 3.73, "oxygen_bond_angstrom": 1.715, "share_of_its_oxygens_on_Si": 0.17, "share_of_its_oxygens_on_Hf": 0.62}, "W": {"effective_coordination_number": 4.96, "oxygen_bond_angstrom": 1.884, "share_of_its_oxygens_on_Si": 0.0, "share_of_its_oxygens_on_Hf": 0.9}}, "Si_O_Si_bridges": 45, "oxygens_on_one_Si": 6, "O_O_bonds": 0}, "structure_from_the_learned_potentials": {"cell_angstrom": [10.5, 10.5, 30.0], "elements": "O Si O O O Si Si Si Si O O Si O O O O Si O O O O O O Si O Si O O O O O Si O O O O Si O O Si O O Si O Si Si O O O Si Si Si Si O Si Si O Si O O O Si Si O O O O O O O O O O Hf O O O Hf Hf Hf O O O Hf O O O O Hf Hf Hf Hf O Hf Hf O O O O O Hf Hf O O O Hf Hf Hf O O O O O O O Hf O O O O O O O Hf O O Hf Hf Hf O O Hf O O O O Hf O O O O O O Hf O O O O O O O W V O O V V O O V O V O V O O O O O O W O O", "tags": "10011101111111000001100011010111011110101011100001010001110100000111000122221112212121111111212211222121222122221112111221121212211122112211221211111111111111111111111111111", "positions_angstrom": [[4.74, 9.996, 11.818], [4.524, 10.298, 5.716], [1.972, 4.996, 6.262], [3.226, 10.432, 9.709], [2.887, 4.179, 12.059], [3.892, 2.957, 11.759], [3.104, 3.962, 6.833], [0.557, 3.557, 14.288], [5.856, 9.172, 11.008], [0.814, 8.242, 10.31], [9.922, 2.942, 13.307], [1.45, 8.084, 11.786], [3.089, 1.551, 11.757], [7.18, 5.461, 10.436], [4.598, 0.019, 7.354], [3.506, 0.895, 5.053], [0.924, 6.164, 6.728], [7.426, 4.479, 6.11], [9.435, 8.549, 8.426], [1.695, 2.404, 14.386], [7.251, 9.842, 11.357], [1.912, 10.171, 6.658], [0.801, 6.593, 8.297], [9.848, 1.529, 6.061], [0.061, 3.616, 15.845], [8.711, 3.183, 12.291], [3.828, 8.836, 5.492], [8.107, 1.817, 11.679], [4.62, 3.964, 6.165], [5.551, 5.387, 12.455], [4.731, 5.866, 9.979], [10.369, 7.493, 9.247], [3.237, 8.404, 8.011], [5.055, 2.898, 12.905], [2.268, 8.404, 17.472], [2.299, 6.728, 11.995], [3.283, 0.011, 11.338], [7.57, 10.186, 7.31], [7.539, 3.863, 13.164], [2.565, 8.672, 6.536], [9.644, 10.318, 12.2], [9.697, 3.078, 6.467], [5.977, 4.143, 13.393], [5.995, 7.659, 11.486], [5.884, 6.128, 11.082], [2.15, 1.126, 5.936], [9.974, 0.565, 7.374], [9.91, 5.659, 6.344], [6.497, 2.114, 6.697], [4.68, 4.448, 9.202], [7.138, 0.727, 6.126], [8.48, 0.337, 11.198], [8.919, 4.444, 6.815], [8.658, 4.427, 8.434], [4.135, 9.626, 8.639], [8.645, 5.07, 9.928], [5.473, 9.152, 9.424], [2.447, 5.435, 12.978], [6.092, 4.233, 8.312], [2.23, 9.486, 12.014], [2.488, 2.455, 6.832], [8.942, 10.105, 8.192], [6.124, 3.7, 6.768], [1.508, 7.546, 6.054], [8.492, 1.073, 5.281], [9.239, 4.045, 11.025], [8.877, 0.315, 9.641], [9.44, 6.461, 10.04], [3.309, 4.565, 8.298], [6.03, 0.002, 5.18], [0.724, 1.404, 5.204], [4.558, 3.232, 10.284], [3.572, 2.723, 23.129], [5.323, 3.84, 23.41], [0.076, 5.25, 22.928], [5.316, 5.211, 24.879], [0.097, 2.118, 19.722], [8.91, 8.164, 19.273], [7.02, 5.25, 20.88], [7.075, 1.257, 24.52], [7.073, 0.0, 22.938], [8.548, 1.5, 20.925], [1.822, 10.461, 24.892], [7.158, 10.344, 20.758], [7.07, 7.974, 23.121], [6.258, 1.016, 19.374], [7.125, 6.991, 17.824], [1.809, 9.262, 21.285], [10.477, 5.108, 17.198], [3.53, 10.258, 20.808], [10.499, 5.389, 20.65], [3.55, 5.081, 20.764], [3.561, 5.251, 22.928], [1.279, 1.154, 15.82], [8.826, 3.839, 23.413], [8.819, 5.213, 24.88], [1.973, 1.222, 20.786], [8.695, 8.773, 14.501], [8.828, 10.461, 24.89], [5.323, 10.462, 24.893], [5.32, 9.092, 23.42], [7.959, 7.515, 16.074], [3.57, 10.499, 22.936], [1.744, 6.466, 20.949], [0.075, 2.724, 23.131], [3.566, 6.502, 24.514], [1.823, 3.841, 23.417], [10.478, 0.22, 20.738], [0.074, 0.001, 22.932], [0.069, 7.975, 23.124], [5.326, 2.404, 24.94], [1.815, 7.654, 24.943], [8.916, 4.077, 21.318], [5.348, 9.711, 21.41], [6.882, 8.685, 19.592], [3.574, 1.254, 24.52], [1.571, 4.225, 18.442], [8.679, 6.54, 20.591], [3.517, 3.892, 16.623], [1.826, 2.403, 24.947], [5.321, 7.651, 24.942], [8.752, 10.354, 19.145], [1.774, 1.757, 17.731], [7.068, 6.504, 24.509], [0.101, 6.681, 18.87], [7.066, 5.25, 22.924], [5.354, 7.532, 18.726], [8.821, 9.092, 23.416], [0.075, 1.252, 24.52], [3.786, 8.053, 15.158], [2.952, 0.079, 15.842], [1.84, 7.867, 19.501], [7.077, 2.725, 23.126], [8.816, 7.654, 24.941], [3.746, 8.606, 19.69], [8.434, 2.038, 18.023], [1.819, 9.092, 23.417], [3.568, 7.974, 23.13], [5.287, 4.141, 21.396], [1.745, 3.944, 21.103], [1.82, 5.212, 24.89], [8.824, 2.404, 24.947], [8.916, 9.292, 21.295], [0.069, 6.506, 24.514], [4.584, 6.296, 16.894], [0.265, 7.939, 12.901], [5.713, 4.677, 14.907], [3.399, 6.159, 18.99], [3.636, 3.398, 19.517], [5.493, 6.424, 20.382], [5.155, 1.851, 17.054], [2.093, 2.465, 19.349], [2.942, 5.122, 17.432], [4.911, 9.31, 17.434], [9.191, 6.072, 16.062], [9.999, 9.332, 13.614], [3.422, 9.046, 16.422], [7.118, 3.797, 19.498], [7.114, 0.103, 16.816], [4.877, 6.252, 15.188], [1.72, 5.884, 16.528], [8.641, 0.132, 17.374], [3.69, 0.837, 19.056], [5.215, 0.65, 18.048], [6.234, 7.235, 14.953], [0.289, 9.184, 19.424], [3.513, 5.784, 14.139], [1.059, 4.983, 13.693], [9.024, 8.783, 17.258], [0.636, 10.106, 14.537], [8.66, 2.828, 19.566], [9.869, 0.756, 16.371], [9.646, 4.343, 18.951]]}, "structure_after_r2SCAN": {"cell_angstrom": [10.5, 10.5, 30.0], "elements": "O Si O O O Si Si Si Si O O Si O O O O Si O O O O O O Si O Si O O O O O Si O O O O Si O O Si O O Si O Si Si O O O Si Si Si Si O Si Si O Si O O O Si Si O O O O O O O O O O Hf O O O Hf Hf Hf O O O Hf O O O O Hf Hf Hf Hf O Hf Hf O O O O O Hf Hf O O O Hf Hf Hf O O O O O O O Hf O O O O O O O Hf O O Hf Hf Hf O O Hf O O O O Hf O O O O O O Hf O O O O O O O W V O O V V O O V O V O V O O O O O O W O O", "tags": "10011101111111000001100011010111011110101011100001010001110100000111000122221112212121111111212211222121222122221112111221121212211122112211221211111111111111111111111111111", "positions_angstrom": [[4.715, 10.008, 11.812], [4.524, 10.298, 5.716], [1.972, 4.996, 6.262], [3.222, 10.444, 9.695], [2.841, 4.199, 12.046], [3.855, 2.98, 11.757], [3.104, 3.962, 6.833], [0.495, 3.593, 14.272], [5.837, 9.182, 11.014], [0.785, 8.25, 10.31], [9.854, 2.958, 13.314], [1.419, 8.111, 11.784], [3.064, 1.569, 11.733], [7.165, 5.464, 10.449], [4.598, 0.019, 7.354], [3.506, 0.895, 5.053], [0.924, 6.164, 6.728], [7.426, 4.479, 6.11], [9.435, 8.549, 8.426], [1.644, 2.454, 14.374], [7.229, 9.864, 11.343], [1.912, 10.171, 6.658], [0.801, 6.593, 8.297], [9.848, 1.529, 6.061], [0.0, 3.651, 15.834], [8.656, 3.203, 12.284], [3.828, 8.836, 5.492], [8.049, 1.845, 11.655], [4.62, 3.964, 6.165], [5.487, 5.402, 12.438], [4.732, 5.893, 9.951], [10.361, 7.49, 9.243], [3.237, 8.404, 8.011], [4.999, 2.92, 12.917], [2.225, 8.395, 17.446], [2.259, 6.75, 11.983], [3.263, 0.028, 11.323], [7.57, 10.186, 7.31], [7.481, 3.896, 13.142], [2.565, 8.672, 6.536], [9.614, 10.373, 12.2], [9.697, 3.078, 6.467], [5.92, 4.169, 13.39], [5.987, 7.67, 11.495], [5.865, 6.143, 11.076], [2.15, 1.126, 5.936], [9.974, 0.565, 7.374], [9.91, 5.659, 6.344], [6.497, 2.114, 6.697], [4.681, 4.46, 9.198], [7.138, 0.727, 6.126], [8.448, 0.369, 11.185], [8.919, 4.444, 6.815], [8.658, 4.427, 8.434], [4.135, 9.626, 8.639], [8.625, 5.074, 9.926], [5.462, 9.146, 9.429], [2.393, 5.455, 12.963], [6.092, 4.233, 8.312], [2.204, 9.508, 11.996], [2.488, 2.455, 6.832], [8.942, 10.105, 8.192], [6.124, 3.7, 6.768], [1.508, 7.546, 6.054], [8.492, 1.073, 5.281], [9.217, 4.054, 11.026], [8.868, 0.323, 9.636], [9.419, 6.465, 10.025], [3.309, 4.565, 8.298], [6.03, 0.002, 5.18], [0.724, 1.404, 5.204], [4.551, 3.261, 10.296], [3.505, 2.761, 23.127], [5.255, 3.878, 23.408], [0.008, 5.288, 22.926], [5.248, 5.249, 24.877], [0.029, 2.152, 19.732], [8.851, 8.205, 19.266], [6.955, 5.281, 20.878], [7.008, 1.295, 24.517], [7.006, 0.038, 22.936], [8.481, 1.528, 20.91], [1.754, 10.499, 24.889], [7.085, 10.372, 20.749], [7.002, 8.012, 23.118], [6.191, 1.043, 19.362], [7.029, 7.047, 17.774], [1.739, 9.291, 21.275], [10.417, 5.149, 17.192], [3.459, 10.281, 20.803], [10.437, 5.417, 20.64], [3.496, 5.123, 20.755], [3.493, 5.289, 22.926], [1.196, 1.231, 15.822], [8.758, 3.877, 23.411], [8.752, 5.252, 24.878], [1.906, 1.249, 20.793], [8.644, 8.858, 14.493], [8.76, 10.499, 24.888], [5.255, 10.5, 24.891], [5.252, 9.13, 23.418], [7.898, 7.57, 16.052], [3.502, 10.537, 22.934], [1.69, 6.495, 20.926], [0.007, 2.762, 23.128], [3.498, 6.54, 24.512], [1.756, 3.879, 23.414], [10.413, 0.252, 20.741], [0.007, 0.039, 22.93], [0.001, 8.013, 23.121], [5.259, 2.442, 24.937], [1.748, 7.692, 24.941], [8.853, 4.11, 21.314], [5.277, 9.751, 21.402], [6.814, 8.704, 19.596], [3.506, 1.292, 24.517], [1.511, 4.293, 18.459], [8.613, 6.563, 20.567], [3.454, 3.914, 16.632], [1.758, 2.442, 24.945], [5.253, 7.689, 24.939], [8.663, 10.383, 19.137], [1.687, 1.832, 17.741], [7.0, 6.542, 24.507], [0.043, 6.719, 18.858], [6.998, 5.288, 22.922], [5.29, 7.569, 18.72], [8.753, 9.13, 23.414], [0.007, 1.291, 24.518], [3.749, 8.114, 15.124], [2.849, 0.128, 15.882], [1.772, 7.901, 19.48], [7.009, 2.763, 23.124], [8.748, 7.692, 24.938], [3.682, 8.633, 19.687], [8.381, 2.068, 18.02], [1.751, 9.13, 23.415], [3.501, 8.013, 23.127], [5.225, 4.178, 21.389], [1.669, 3.972, 21.098], [1.752, 5.25, 24.888], [8.756, 2.442, 24.944], [8.854, 9.327, 21.282], [0.001, 6.544, 24.511], [4.512, 6.321, 16.86], [0.233, 7.991, 12.906], [5.649, 4.712, 14.897], [3.348, 6.177, 18.971], [3.57, 3.423, 19.535], [5.431, 6.455, 20.37], [5.085, 1.888, 17.048], [2.022, 2.505, 19.369], [2.862, 5.148, 17.426], [4.832, 9.351, 17.426], [9.138, 6.14, 16.077], [9.961, 9.386, 13.609], [3.357, 9.085, 16.4], [7.056, 3.827, 19.494], [7.035, 0.139, 16.789], [4.817, 6.292, 15.17], [1.652, 5.898, 16.491], [8.557, 0.17, 17.366], [3.608, 0.869, 19.056], [5.131, 0.689, 18.046], [6.179, 7.268, 14.928], [0.23, 9.234, 19.405], [3.436, 5.81, 14.14], [0.99, 5.01, 13.657], [8.95, 8.822, 17.263], [0.591, 10.181, 14.522], [8.594, 2.859, 19.561], [9.791, 0.785, 16.359], [9.573, 4.379, 18.938]]}, "run_times": ["melt and quench of 2 cells with the learned potential PET-MAD, 64 runs (173 atoms): 3,516 to 6,441 s each on 4 vCPUs (AMD EPYC).", "r²SCAN relaxation, 128 runs (173 atoms): 107 to 1,546 s each on 16 vCPUs (AMD EPYC, Intel Xeon).", "HSE06 single point, 4 runs (173 atoms): 647 to 3,188 s each on 16 vCPUs (AMD EPYC, Intel Xeon)."]}